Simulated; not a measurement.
{"formula": "Mg3RhIr2Ga3", "space_group": "P-62m", "property": "plasma frequency and Fermi velocity", "method": {"name": "r²SCAN", "program": "The DFT code and BoltzTraP2 26.3.1", "known_error": "In our tests on 28 metals, its plasma frequencies missed the measured ones by 13% in the median and were mostly too high, most of all in the magnets Fe and FeSn, at 1.7 and 2.6 times the measured."}, "notes": ["BoltzTraP2 interpolated the bands from 814 irreducible k-points. The sums over the Fermi surface are at 300 K, without spin–orbit coupling. The plasma frequency is Drude's, unscreened. All electrons are taken to have one mean free path λ, which isn't calculated. Correlations that make electrons heavier are left out."], "values": {"plasma_frequency_eV": 5.49, "rms_fermi_velocity_1e5_m_per_s": 7.09, "resistivity_times_mean_free_path_1e-16_ohm_m2": 12.2, "lowest_plasma_frequency_eV": 3.78, "highest_plasma_frequency_eV": 6.17, "resistivity_times_mean_free_path_along_best_axis_1e-16_ohm_m2": 10.1, "resistivity_times_mean_free_path_along_worst_axis_1e-16_ohm_m2": 20.7}, "structure": {"cell": {"a": 7.256, "c": 3.053}, "sites": [["Mg", "3f", 0.3797, 0, 0], ["Rh", "1a", 0, 0, 0], ["Ir", "2d", "1/3", "2/3", 0.5], ["Ga", "3g", 0.7107, 0, 0.5]], "relaxed_in": "r²SCAN", "starting_structure": "a calculated one from the Alexandria database"}, "ground_state": {"method": "r²SCAN", "program": "dft", "energy_above_hull_meV_per_atom": 64, "magnetic_order": "none"}, "notes_on_the_results": {"notes": ["The plasma frequency is 6.17 eV in the ab plane and 3.78 along c, with a root mean square of 5.49. On their own k-mesh, these sums have 0.36 states per eV and atom at the Fermi level.", "The resistivity times λ is 10.1 × 10⁻¹⁶ Ω m² in the ab plane and 20.7 along c, with a harmonic mean of 12.2."]}, "run_times": {"this_property": ["r²SCAN single point with band energies, 2 runs (9 atoms, 468 k-points): 20 s (bands at 64 k-points) and 28 s (bands at 132 k-points) on 4 vCPUs (AMD EPYC).", "r²SCAN single point with band energies, 5 runs (9 atoms, 468 k-points): from 14 s to 23 s (both of those: bands at 320 k-points) on 16 vCPUs (AMD EPYC), summing to 91 s.", "BoltzTraP2, band interpolation and Boltzmann transport, 4 runs (9 atoms, 6 bands): from 5 s (64 irreducible k-points) to 14 s (814 irreducible k-points) on 4 vCPUs (AMD EPYC), summing to 32 s.", "Together these used 30 vCPU-minutes."]}}